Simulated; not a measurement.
{"step": "Ir(cod)(Cp)* → Ir(cyclo[CCHCHCHCH])(cod)* + H*", "abbreviations": {"cod": "1,5-cyclooctadiene, C8H12", "Cp": "cyclopentadienyl, C5H5"}, "face": "Ir(111)", "about": "Part of a network of reactions for the thermal atomic layer deposition of Ir on itself. The slab was cut from the crystal at rev-vdW-DF2's lattice (a = 3.859 Å), and is 11.1 Å thick, with its lowest 67% of atoms held. In rev-vdW-DF2's tests of this slab with Cl, CO and an adatom, a finer k-mesh than the energies' moved an energy of adsorption by up to 0.02 eV (1.0%), a wider cell (where the site was the same) by 0.05 eV (2.3%), and more held layers by 0.06 eV (2.9%), where the percentages are of those energies' mean size.", "method": "Plane-wave PAW DFT in our DFT code. rev-vdW-DF2 made the structures and vibrations, from starts that learned potentials proposed, and r²SCAN+rVV10, optB88-vdW and RPBE are single points on those structures. optB88-vdW is close kin to rev-vdW-DF2, so their agreement shows little, and RPBE has no dispersion, so it binds large fragments too weakly. A star marks what is adsorbed. Each fragment is alone in its cell on a clean face, where a film that grows is crowded and rough. Energies are electronic, with no zero-point energy unless they say so. The slab is Ir150, with its lowest 100 atoms held, in a cell of 1.61 nm² by 32.5 Å, with a dipole correction. Its k-mesh is 2×2 shifted for structures and 3×3 shifted for energies, which are extrapolated from a Gaussian smearing of 0.2 eV. Each energy had a search for lower electronic states. rev-vdW-DF2's also tested for a magnet, and the other methods have spin only where it found one. Wavenumbers are with the slab held still, so by the reduced mass the stretch of a bond to one of its atoms is too low, by up to about half where that atom is much the lighter. Reactants and products are each at their lowest found, and apart, from runs that aren't among those timed here. For a metal complex that any cycle doses, a whole silane, H2, O2, O3 and N2O, that is only among the forms in which it lands from the gas. Free molecules and solids were relaxed in rev-vdW-DF2 too, in cells and meshes of their own, and each method has one cutoff for them and the slab. Atoms count as bonded within 1.22 times the sum of their covalent radii plus 0.1 Å, and hollows of different stacking aren't told apart.", "search": "The learned potential PET-MAD began 18 scans and 40 guesses with the bonds half made, and refined the lowest, which it also tried at 24 other places. Another learned potential climbed from 32 copies of the lowest tops. DFT tried 4 of the lowest paths, and a lower one may exist. Moves between sites and conformers are taken to be faster than the step. One calculator jumped between all these structures, which is the likely cause of any warning on its trajectory's energy.", "known_errors": ["Against 15 barriers of small molecules on Ru, Rh, Ir and NiAl, derived from measurements (three are those of functionals that match molecular beams, one of them RPBE), the mean absolute error was 0.41 eV (46% of the mean size) in rev-vdW-DF2, 0.50 (55%) in r²SCAN+rVV10, 0.35 (39%) in optB88-vdW and 0.16 (18%) in RPBE. On average rev-vdW-DF2 put the 7 from the gas 0.56 eV (77%) too low, the 5 splittings on the surface 0.29 eV (31%) too low and the 3 recombinations 0.28 eV (22%) too high. In rev-vdW-DF2, 29 differences between them of over 0.2 eV (0.87 on average) were 58% off, and 86% had the right sign. So rev-vdW-DF2 missed our pass mark (0.2 eV and 25%, with differences under 50% off and 85% right in sign). RPBE met it. Trends between faces are barely tested. No measured case had a halogen, a precursor or a large ligand, or was on Mo or a silicide.", "In all 26 whole reactions that were checked against tabulated enthalpies (of metal halides, carbonyls and RuO₄), all four methods put the way from the gaseous precursor to the film too far uphill, by a mean 1.6 to 1.9 eV a molecule (47% to 57% of the mean size). Their spread doesn't show this error, and how it's shared among the steps is unknown.", "A random 162 steps were searched again on PET-MAD alone, about three times as hard and from another seed. In rev-vdW-DF2 its top was over 0.1 eV lower (about 14% of a typical barrier) in 24, and that much higher in 11. Only 10 of the lower ones were converged saddles that lead to the products, and those were at most 0.5 eV lower.", "As a test of the program alone, VASP made r²SCAN+rVV10 single points on the same structures for 1099 steps of smaller fragments without spin. Its barriers differed from our DFT code's by a mean 0.004 eV (0.6% of their mean size), and by at most 0.03."], "outcome": "The top is a saddle that was converged on DFT's forces, with a negative curvature along its mode. DFT relaxations from its two sides gave the structures before and after it. Those could stop at 0.05 eV/Å, so either may be a shelf and no true minimum.", "top_above_the_reactants_eV": {"rev-vdW-DF2": 0.0, "r²SCAN+rVV10": 0.0, "optB88-vdW": 0.01, "RPBE": 0.04, "range": "0.04 eV, of values near zero (0.01 eV without RPBE)"}, "top_above_the_free_molecule_eV": {"rev-vdW-DF2": -1.22, "r²SCAN+rVV10": -1.56, "optB88-vdW": -1.27, "RPBE": 0.54, "range": "2.10 eV, 183% of their mean size (0.34 eV without RPBE)", "signs": "differ, but only by RPBE's"}, "reaction_energy_eV": {"rev-vdW-DF2": -2.82, "r²SCAN+rVV10": -3.14, "optB88-vdW": -2.65, "RPBE": -1.84, "range": "1.30 eV, 50% of their mean size (0.49 eV without RPBE)", "signs": "agree"}, "rates": {"about": "By transition-state theory, at kT/h over the highest in free energy of the top and the two sides, with no tunnelling, diffusion or count of equivalent paths. Where two fragments meet, a constant is per site, and is to be multiplied by both coverages. The adsorbate's atoms vibrate harmonically on a rigid slab, with imaginary modes and those under 50 cm⁻¹ raised to that, which understates the entropy of what is loosely bound.", "°C": [200, 300, 400], "forward": {"rev-vdW-DF2_zero_point_change_to_the_top_eV": -0.04, "rev-vdW-DF2_prefactor_over_the_top_at_300_°C_per_s": "3.3e+12", "log10_rate_constant_per_s": {"rev-vdW-DF2": [12.9, 12.8, 12.8], "r²SCAN+rVV10": [13.0, 12.9, 12.9], "optB88-vdW": [12.8, 12.8, 12.8], "RPBE": [12.5, 12.5, 12.6], "range": [0.5, 0.4, 0.3], "range_without_RPBE": [0.2, 0.1, 0.1]}}, "backward": {"rev-vdW-DF2_zero_point_change_to_the_top_eV": -0.02, "rev-vdW-DF2_prefactor_over_the_top_at_300_°C_per_s": "1.5e+13", "log10_rate_constant_per_s": {"rev-vdW-DF2": [-16.7, -11.5, -7.8], "r²SCAN+rVV10": [-20.0, -14.2, -10.2], "optB88-vdW": [-15.0, -10.1, -6.6], "RPBE": [-6.7, -3.2, -0.8], "range": [13.3, 11.0, 9.4], "range_without_RPBE": [5.0, 4.1, 3.6]}}, "from_the_gas": {"about": "Of an ideal gas that is trapped at every collision, and then either leaves or takes this step, on 15 sites a nm².", "collisions_per_site_and_s_at_10_Pa": [4200.0, 3800.0, 3500.0], "log10_chance_per_collision": {"rev-vdW-DF2": [0.0, 0.0, 0.0], "r²SCAN+rVV10": [0.0, 0.0, 0.0], "optB88-vdW": [0.0, 0.0, 0.0], "RPBE": [-10.7, -9.8, -9.1], "range": [10.7, 9.8, 9.1], "range_without_RPBE": [0.0, 0.0, 0.0]}}}, "in_rev-vdW-DF2": {"apart": {"Ir(cod)(Cp)*": "C to 1 Ir", "Ir(cyclo[CCHCHCHCH])(cod)*": "Ir to 3 Ir; C to 1 Ir (×5)", "H*": "H to 1 Ir"}, "along_the_path": {"before": {"eV_against_the_top_on_the_structures_mesh": 0.0, "parting_C30–H31_Å": 1.26, "bonded": "C to 1 Ir"}, "top": {"eV_against_the_top_on_the_structures_mesh": 0.0, "parting_C30–H31_Å": 1.34, "bonded": "C to 1 Ir"}, "after": {"eV_against_the_top_on_the_structures_mesh": -0.73, "parting_C30–H31_Å": 2.67, "bonded": "C to 1 Ir; H to 1 Ir"}}, "at_the_top": {"bonds_to_the_slab_Å": {"C30–Ir(s)": [2.09]}, "own_bonds_Å": {"Ir1–C2": 2.15, "Ir1–C4": 2.14, "C2–C4": 1.43, "C4–C6": 1.51, "C6–C9": 1.54, "Ir1–C12": 2.14, "C9–C12": 1.53, "Ir1–C14": 2.14, "C12–C14": 1.44, "C14–C16": 1.51, "C2–C19": 1.52, "C16–C19": 1.53, "Ir1–C22": 2.21, "Ir1–C24": 2.31, "C22–C24": 1.43, "Ir1–C26": 2.32, "C24–C26": 1.43, "Ir1–C28": 2.23, "C26–C28": 1.42, "Ir1–C30": 2.27, "C22–C30": 1.48, "C28–C30": 1.48, "Ir1–H31": 1.85, "C30–H31": 1.34}, "bader_charge_e": 0.36, "bader_charges_e": {"Ir1": 0.56, "C2": -0.09, "C4": -0.08, "C6": 0.06, "C9": 0.06, "C12": -0.09, "C14": -0.09, "C16": 0.04, "C19": 0.04, "C22": -0.11, "C24": -0.07, "C26": -0.07, "C28": -0.11, "C30": -0.17}, "work_function_eV": {"clean": 5.75, "with_it": 4.15}, "d_band_centre_of_the_bonded_atoms_when_clean_eV": -2.13, "largest_move_of_a_slab_atom_Å": 0.13, "wavenumbers_cm-1": "206i 26 29 46 65 71 122 131 172 182 200 218 247 270 295 326 332 394 397 409 483 495 524 554 596 616 679 695 778 785 800 801 814 819 823 834 865 882 886 897 902 906 961 974 981 996 998 1005 1022 1044 1056 1078 1088 1128 1142 1154 1168 1189 1216 1227 1251 1270 1285 1301 1306 1313 1342 1347 1377 1385 1387 1404 1420 1428 1434 1444 1458 2727 2881 2906 2918 2951 2955 2957 2988 2989 3001 3014 3024 3099 3102 3137 3150", "structure_Å": "Ir1 0.00 0.00 3.96; C2 -1.71 1.29 3.82; H3 -2.38 0.90 3.03; C4 -1.73 0.60 5.07; H5 -2.43 -0.25 5.14; C6 -1.39 1.23 6.40; H7 -1.30 0.42 7.14; H8 -2.22 1.87 6.75; C9 -0.07 2.01 6.34; H10 -0.24 3.06 6.09; H11 0.41 2.01 7.33; C12 0.89 1.40 5.32; H13 1.80 0.95 5.74; C14 0.99 1.90 3.98; H15 1.97 1.82 3.48; C16 0.12 3.02 3.46; H17 0.30 3.09 2.36; H18 0.44 3.99 3.87; C19 -1.38 2.77 3.68; H20 -1.94 3.17 2.81; H21 -1.75 3.32 4.56; C22 -0.65 -1.93 3.09; H23 -1.68 -2.10 2.77; C24 -0.09 -2.27 4.36; H25 -0.63 -2.73 5.19; C26 1.28 -1.89 4.37; H27 1.97 -2.00 5.20; C28 1.59 -1.31 3.11; H29 2.56 -0.92 2.80; C30 0.41 -1.39 2.21; H31 0.05 -0.10 2.11; Ir(s) 0.43 -1.42 0.13"}}, "notes": ["Ir(cod)(Cp)* is taken as it lands from the gas, with no full bond from its Ir to the slab. A form with one may be much lower, and may be the one in which it lands on another face.", "Whatever has over nine atoms other than H is in a wider cell than the rest. Each energy is taken against its own cell's clean slab.", "In RPBE the reactant lies above the free molecule at this structure, so that method's rates here mean little."], "doubts": ["Some of these results are doubtful; see the notes after them."], "notes_on_the_results": {"doubts": ["Ir(cyclo[CCHCHCHCH])(cod)* has a ring that lies on the slab, and holds its Ir by only one carbon, so it's well on the way to splitting."]}, "run_times": ["a search for a fragment's poses with the learned potential PET-MAD (181 atoms): 1,373 s on 16 vCPUs (AMD EPYC).", "a search for a step's saddles with the learned potential PET-MAD (181 atoms): 2,910 s on 16 vCPUs (AMD EPYC).", "rev-vdW-DF2 search for a saddle and its ends in our DFT code, with the learned potential PET-MAD choosing the steps, 2 runs (181 atoms): 2,335 to 9,348 s each on 16 vCPUs (AMD EPYC).", "rev-vdW-DF2 relaxation of a slab in our DFT code (150 atoms): 177 s on 16 vCPUs (AMD EPYC).", "a run of our DFT code that needed more memory, 2 runs (150 to 181 atoms): 257 to 424 s each on 16 vCPUs (AMD EPYC).", "rev-vdW-DF2 single point on a slab in our DFT code, with a search for lower electronic states, 2 runs (150 to 181 atoms): 979 to 2,528 s each on 32 vCPUs (AMD EPYC, Intel Xeon).", "r²SCAN+rVV10 single point on a slab in our DFT code, with a search for lower electronic states, 2 runs (150 to 181 atoms): 796 to 1,224 s each on 16 vCPUs (AMD EPYC).", "optB88-vdW single point on a slab in our DFT code, with a search for lower electronic states, 2 runs (150 to 181 atoms): 234 to 399 s each on 16 vCPUs (AMD EPYC).", "RPBE single point on a slab in our DFT code, with a search for lower electronic states, 2 runs (150 to 181 atoms): 158 to 305 s each on 16 vCPUs (AMD EPYC).", "rev-vdW-DF2 single point on a slab in our DFT code, with a search for lower electronic states (150 atoms): 92 s on 16 vCPUs (AMD EPYC).", "searches for saddles and their ends with a learned potential, and not DFT (181 atoms): 35 s on one shared H100.", "rev-vdW-DF2 force constants of an adsorbate by finite differences in our DFT code, 6 runs (181 atoms): 2,403 to 3,104 s each on 16 vCPUs (AMD EPYC)."]}